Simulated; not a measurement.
{"formula": "AlN", "space_group": "Fm-3m", "property": "point defect", "of": {"defect": "Mg on Al's site"}, "method": {"name": "HSE06 supercell at one k-point, with the atoms held where r²SCAN left them after a search in PBEsol, and corrected for its size", "program": "VASP 6.6.1, with our DFT code for the band gap and the permittivities, and pydefect 0.10.1 for the correction", "known_error": "Only two deep acceptors' levels were checked, which were 0.06 and 0.13 eV deeper than measured."}, "notes": ["Charges from +1 to −1 were calculated, in a supercell of 78 atoms whose images lie 9.5 Å apart. There, at one mean-value k-point, away from Γ, VASP relaxed eight defect structures with PBEsol, and then, with r²SCAN, the best at each charge that the defect held. A relaxation stops, often at its first step in the second functional, once it is predicted to gain under 4 meV more in the first or 8 meV in the second, and that gain is counted. One that runs out of steps may have up to 50 meV left. The size correction (after Kumagai and Oba) uses a static permittivity of 17.9.", "Only the nearest neighbours are listed, so longer bonds may be left out.", "The remaining notes are on the crystal's structure and ground state.", "A real form can lie above another if it is made at high pressure or temperature. DFT can also misrank two forms, as r²SCAN puts rutile above anatase, and hcp Co above bcc.", "The gap in r²SCAN is typically 20 to 30% too narrow, by our tests."], "caution": "Some of these results are doubtful; see the notes after them.", "values": {"host_band_gap_eV": 6.06, "stable_charges": [0, -1], "transition_levels": [{"charges": "0/-1", "above_valence_band_eV": 0.05, "below_conduction_band_eV": 6.0, "kind": "shallow acceptor"}]}, "measured": ["Measured on AlN (phase not stated): defect level above the valence band 0.5 eV (for Mg, 10 K, acceptor, approximate, photoluminescence).", "Measured on AlN (wurtzite, P63mc): defect level above the valence band 0.51 eV (for Mg, acceptor).", "Measured on AlN (P63mc): defect level above the valence band 510 meV (for Mg, acceptor, approximate value, optical and electrical measurements).", "Measured on AlN (wurtzite, P63mc): defect level above the valence band 510 meV, or 0.51 eV (for Mg, acceptor activation energy).", "Measured on AlN (P63mc): defect level above the valence band 630 meV, or 0.63 eV (for Mg, acceptor activation energy)."], "structure": {"cell": {"a": 4.038}, "sites": [["Al", "4a", 0, 0, 0], ["N", "4b", 0.5, 0.5, 0.5]], "relaxed_in": "r²SCAN", "starting_structure": "a calculated one from the Materials Project"}, "ground_state": {"method": "r²SCAN", "program": "our DFT code", "energy_above_hull_meV_per_atom": 169, "magnetic_order": "none"}, "notes_on_the_results": {"notes": ["VASP then ran HSE06 on two of the defect's structures and on the perfect cell, with the atoms held. Those are the states that were stable in r²SCAN or might become so, and the hybrid hasn't tested any other charge. The valence-band top is the perfect cell's highest level, moved by r²SCAN's step from its k-point to the true top, and the gap of 6.1 eV is HSE06's by our DFT code.", "As the Fermi level rises through the gap, the defect's charge goes from 0 to −1. (0/−1) is shallow: no deeper state of its hole was found, and a hydrogen-like model with a calculated band mass of 1.3 free-electron masses binds it by roughly 0.054 eV. No positive state was found to be stable in the gap.", "Counting from the valence-band top, the study from r²SCAN's energies, in the same gap, has (0/−1) shallow, about 0.054 eV from the valence-band top by a hydrogen-like model.", "At a charge of −1, it has 6 N at 2.09 Å, where Al had 6 N at 2.02 Å.", "In HSE06 some of the charge is in a band at a charge of 0, so that state is left out.", "These further numbers aren't settled. A state at a charge of 0 isn't counted, since some of the charge is in a band. If it is counted, then by HSE06's own states, at 0 and −1, (0/−1) lies 0.12 eV above the valence-band top. The energy of so spread a hole depends on the cell. At its one k-point, the perfect crystal's highest filled level lies 0.25 eV below the valence-band top, and the hole gains up to 0.20 eV by exchange with itself.", "A shallow level's depth isn't the hybrid's own, since the model takes its mass and permittivity from the study in r²SCAN. HSE06 often makes so wide a gap too narrow, by a few tenths of an eV or, in the widest, by over 2 eV, so levels may lie further from one edge or both than is given, and one just inside the true gap may be missed.", "The remaining notes are on the crystal's structure and ground state.", "The crystal lies 169 meV per atom above another structure of this formula, a measured one (COD 9008860) in space group P6_3mc."]}, "run_times": {"this_property": ["Our DFT code, r²SCAN single point (2 atoms, 8×8×8 k-mesh): 4 s on 4 vCPUs (Intel Xeon).", "Our DFT code, HSE06 single point with band energies (2 atoms, 7×7×7 k-mesh, bands at 1 k-point): 4 s on 16 vCPUs (AMD EPYC).", "Our DFT code, r²SCAN single point with band energies (2 atoms, 10×10×10 k-mesh, bands at 4 k-points): 2 s on 4 vCPUs (AMD EPYC).", "Our DFT code, r²SCAN DFPT Γ-point phonons, permittivity and Born charges with their ground state (2 atoms, 8×8×8 k-mesh, further k-points of its own for the field's response): 5 s on 4 vCPUs (AMD EPYC).", "pydefect, finite-size charge corrections, 9 runs: 2 to 3 s each on 4 vCPUs, summing to 22 s.", "Its runs, timed or not, include those on the perfect crystal, and the semilocal search for the defect's structures."]}}